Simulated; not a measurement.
{"formula": "Zn2TeSe", "space_group": "Cm", "property": "point defect", "of": {"defect": "interstitial Te"}, "method": {"name": "HSE06 supercell at one k-point, with the atoms held where r²SCAN+rVV10 left them after a search in PBEsol, and corrected for its size", "program": "VASP 6.6.1, with our DFT code for the band gap and the permittivities, and pydefect 0.10.1 for the correction", "known_error": "This sort of defect wasn't checked systematically, but donors' levels deeper than 0.1 eV were 0.3 eV from measured ones on average, and anion vacancies' 0.5 eV."}, "notes": ["Charges from +2 to −2 were calculated, in a supercell of 48 atoms whose images lie 11.0 Å apart. There, at one mean-value k-point, away from Γ, VASP relaxed 24 defect structures with PBEsol, and then, with r²SCAN+rVV10, the best at each charge that the defect held. A relaxation stops, often at its first step in the second functional, once it is predicted to gain under 4 meV more in the first or 8 meV in the second, and that gain is counted. One that runs out of steps may have up to 50 meV left. The size correction (after Kumagai and Oba) uses a static permittivity of 9.9 to 10.1 by axis.", "Only its likeliest places were calculated, so a lower one may have been missed. Only the nearest neighbours are listed, so longer bonds may be left out.", "The remaining notes are on the crystal's structure and ground state.", "The gap in r²SCAN+rVV10 is typically 20 to 30% too narrow, by our tests.", "With spin–orbit coupling a gap in r²SCAN+rVV10 is usually too narrow, so it needn't be nearer the real one than the gap without."], "caution": "Some of these results are doubtful; see the notes after them.", "structure": {"cell": {"a": 13.736, "b": 4.154, "c": 7.17, "beta": 100.22}, "sites": [["Zn", "2a", 0, 0, 0], ["Zn", "2a", 0.2363, 0, 0.7482], ["Zn", "2a", 0.4827, 0, 0.4668], ["Zn", "2a", 0.7463, 0, 0.2215], ["Te", "2a", 0.4301, 0, 0.8009], ["Te", "2a", 0.6761, 0, 0.54], ["Se", "2a", 0.1819, 0, 0.0543], ["Se", "2a", 0.9276, 0, 0.2906]], "relaxed_in": "r²SCAN+rVV10", "starting_structure": "a calculated one from the Alexandria database"}, "values": {"host_band_gap_eV": 2.1, "stable_charges": [2, 0], "further_charges_may_be_stable": true, "transition_levels": [{"charges": "+2/0", "above_valence_band_eV": 0.46, "below_conduction_band_eV": 1.64}]}, "ground_state": {"method": "r²SCAN+rVV10", "program": "our DFT code", "energy_above_hull_meV_per_atom": 18, "magnetic_order": "none"}, "notes_on_the_results": {"notes": ["VASP then ran HSE06 on six of the defect's structures and on the perfect cell, with the atoms held. Those are the states that were stable in r²SCAN or might become so, and the hybrid hasn't tested any other charge. The valence-band top is the perfect cell's highest level, moved by r²SCAN's step from its k-point to the true top, and the gap of 2.1 eV is HSE06's by our DFT code. These values leave out spin–orbit coupling, which narrows the ground state's gap by 0.17 eV.", "As the Fermi level rises through the gap, the defect's charge goes from +2 to 0. (+2/0) lies 0.46 eV above the valence-band top and 1.64 eV below the conduction-band bottom. It takes more than one electron at once, but there the charge +1 lies 0.08 eV higher, so near that a negative U isn't shown. No negative state was found to be stable in the gap (though the crossing (0/−1) lies only 0.36 eV inside the conduction band).", "Counting from the valence-band top, the study from r²SCAN+rVV10's energies, in the same gap, has (+2/+1) at 0.36 eV; (+1/0) at 0.41 eV.", "At a charge of 0, it has 1 Se at 2.52 Å and 3 Zn at 2.55 to 2.81 Å, and one Se atom has moved 1.7 Å away from it. At a charge of +2, it has 1 Zn at 2.54 Å and 2 Te at 2.76 Å, and one Zn atom has moved 1.3 Å away from it.", "At a charge of −2 at least one starting structure didn't settle, or rearranged the whole cell, and is left out.", "Another form of this crystal is 4 meV per atom lower, so this one may be unstable to a distortion that this supercell can't hold."]}, "run_times": {"this_property": ["Our DFT code, r²SCAN single point, 2 runs (8 atoms): 9 s (60 k-points) and 20 s (192 k-points) on 4 vCPUs (AMD EPYC).", "Our DFT code, r²SCAN single point with band energies, 4 runs (8 atoms): from 11 s (60 k-points, bands at 15 k-points) to 27 s (60 k-points, bands at 108 k-points) on 4 vCPUs (AMD EPYC), summing to 63 s.", "Our DFT code, HSE06 single point with band energies (8 atoms, 64 k-points, bands at 1 k-point): 72 s on 16 vCPUs (AMD EPYC).", "Our DFT code, r²SCAN DFPT Γ-point phonons, permittivity and Born charges with their ground state (8 atoms, 80 k-points, 480-point k-mesh for the density and further k-points of its own for the field's response): 2.2 min on 16 vCPUs (AMD EPYC).", "pydefect, finite-size charge corrections, 31 runs: 2 to 3 s each on 4 vCPUs, summing to 75 s.", "Its runs, timed or not, include those on the perfect crystal, and the semilocal search for the defect's structures."]}}